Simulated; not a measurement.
{"formula": "K2P2O5F2", "space_group": "C2/c", "property": "large polarons", "method": {"name": "r²SCAN, by Fröhlich's model and Feynman's solution of it, from the band masses, the Born charges and the vibrations at Γ", "program": "dft", "known_error": "In our tests on six simple semiconductors and halides, the electrons' coupling lay within 20% of the value that follows from measurements in five (listed by Devreese, arXiv:cond-mat/0004497) and was half of it in CuCl (whose measured phonon we took from memory), and holes, edges of d or f bands and compounds of Pb, Bi or Po weren't tested."}, "notes": ["Masses are in electron masses, at the polar phonons' energy from each band edge, and α is the Fröhlich coupling. The model leaves out short-range forces, which can trap a carrier whatever its α.", "Here k is in the reciprocal vectors of the cell that is given.", "The remaining notes are on the crystal's structure and ground state.", "The gap in r²SCAN is typically 20 to 30% too narrow, by our tests."], "caution": "Some of these results are doubtful; see the notes after them.", "values": {"electron_frohlich_coupling": 3.7, "electron_polaron_binding_meV": 162, "electron_polaron_mass_m_e": 1.3, "hole_frohlich_coupling": 19.6, "hole_polaron_binding_meV": null, "hole_polaron_mass_m_e": null, "mean_longitudinal_polar_phonon_meV": 42}, "structure": {"cell": {"a": 12.594, "b": 7.552, "c": 7.229, "beta": 91.77}, "sites": [["K", "8f", 0.1406, 0.1357, 0.3666], ["P", "8f", 0.098, 0.3026, 0.8596], ["O", "4e", 0, 0.604, 0.25], ["O", "8f", 0.0609, 0.2005, 0.0205], ["O", "8f", 0.1707, 0.2164, 0.7291], ["F", "8f", 0.1527, 0.4782, 0.9315]], "relaxed_in": "r²SCAN", "starting_structure": "a measured one from the Crystallography Open Database"}, "ground_state": {"method": "r²SCAN", "program": "dft", "energy_above_hull_meV_per_atom": 0, "magnetic_order": "none"}, "notes_on_the_results": {"notes": ["ε∞ is 2.10 and ε₀ is 4.46, and 1/ε∞ − 1/ε₀, as a mean over directions, is 0.252. The longitudinal polar modes that screen most lie between 20 and 144 meV. One mean stands for them only roughly.", "Electrons, at Γ: the conductivity mass is 0.56, and α uses ⟨√m⟩² = 0.56. Summed over the polar modes, α is 3.70, and with a mean phonon of 41 meV the length √(ħ/2mω) is 12.8 Å. The polaron is bound by 162 meV, and its mass is 1.3.", "Holes, at the zone-boundary point k = (0.5, 0.5, 0): the conductivity mass is 11, and α uses ⟨√m⟩² = 16. Summed over the polar modes, α is 19.57, and with a mean phonon of 42 meV the length √(ħ/2mω) is 2.4 Å. The polaron is bound by 1830 meV, and its mass is 83000. With the band's anisotropy, the coupling is taken to add to the polaron's mass as α = 25.16 would in a round band. By direction and band, the masses run from about 6.4 to 180 or more, so one mass stands for them only roughly. The polaron's binding and mass count as no value, since so strongly coupled a carrier may well trap itself and hop, which a large polaron's model doesn't describe."]}, "run_times": {"this_property": ["r²SCAN DFPT Γ-point phonons, permittivity and Born charges with their ground state (22 atoms, 30 k-points, further k-points of its own for the field's response): 49 s on 16 vCPUs (AMD EPYC).", "r²SCAN single point with band energies, 2 runs (22 atoms, 30 k-points): 15 s (bands at 105 k-points) and 18 s (bands at 189 k-points) on 16 vCPUs (AMD EPYC).", "Together these used 22 vCPU-minutes."]}}